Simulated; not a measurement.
{"formula": "Y4HfAs5", "space_group": "I4/m", "property": "orbital make-up of the electronic states", "method": {"name": "r²SCAN, with Löwdin's projections of the states", "program": "our DFT code", "known_error": "In our tests on 61 crystals, our DFT code and VASP agreed within 0.05 eV on a centre and 1 point on a share nine times in ten, but another choice of orbitals often changes a share by 10 to 60% of itself, and typically moves a centre by 0.1 eV, or by 0.3 for an early metal's d and 0.7 for a metal's p."}, "notes": ["Our DFT code projects the states on free atoms' orbitals, made orthogonal by Löwdin's method, and our own script averages over energy, so counts and shares are approximate.", "A shell's centre is the mean energy of the middle 80% of its filled states, over all its element's atoms, and its marks are the means around their 10% and 90% points. Its count includes its share of the bonds, so a formally empty shell has one too.", "Energies are from the Fermi level, and states are counted down to −17 eV. A shell may have gaps between its marks, so its centre is a mean and needn't be a level. Weight in a distant band can pull a mark far out, and the centre too.", "Densities of states are of both spins, and are converged to about 5%, except beside narrow peaks and in dips. Those at the Fermi level are averaged over about 0.1 eV, so beside a steep edge they take in its tail.", "The rest of the states lies in shells that aren't named, such as most elements' outer s, or in no orbital, as between the atoms. Most metals' empty p shells aren't projected on, so their neighbours' counts and shares take in part of that weight.", "The d shell of Y is wide enough to take in part of the neighbours' states, so its weight in the filled states and at the Fermi level can be too high.", "These states are calculated without spin–orbit coupling, which would split Hf 5d."], "values": {"filled_shells": {"Y 4d": {"electrons_per_atom": 2.0, "centre_eV": null, "lower_mark_eV": null, "upper_mark_eV": -1.4}, "Hf 5d": {"electrons_per_atom": 2.8, "centre_eV": null, "lower_mark_eV": null, "upper_mark_eV": -1.4}, "As 4s": {"electrons_per_atom": 1.5, "centre_eV": -11.18, "lower_mark_eV": -11.7, "upper_mark_eV": -10.4}, "As 4p": {"electrons_per_atom": 3.9, "centre_eV": -3.13, "lower_mark_eV": -4.6, "upper_mark_eV": -1.9}}, "states_at_the_fermi_level_per_eV_per_atom": 0.2, "mean_states_per_eV_per_atom_in_ranges_from_the_fermi_level": {"−1.5 to 0 eV": 0.12, "−0.3 to 0 eV": 0.16, "0 to 0.3 eV": 0.24, "0 to 1.5 eV": 0.42}, "shares_at_the_fermi_level_percent": {"Y 4d": 53, "Hf 5d": 24, "As 4p": 19, "the rest": 4}, "states_at_the_fermi_level_per_eV_per_atom_of_its_element": {"Y 4d": 0.26, "Hf 5d": 0.46, "As 4s": 0.002, "As 4p": 0.073}}, "structure": {"cell": {"a": 9.046, "c": 5.729}, "sites": [["Y", "8h", 0.1993, 0.4033, 0], ["Hf", "2a", 0, 0, 0], ["As", "2b", 0, 0, 0.5], ["As", "8h", 0.0969, 0.711, 0]], "relaxed_in": "r²SCAN", "starting_structure": "a calculated one from the Alexandria database"}, "ground_state": {"method": "r²SCAN", "program": "our DFT code", "energy_above_hull_meV_per_atom": 14, "magnetic_order": "none"}, "notes_on_the_results": {"notes": ["Part of Y 4d lies far down, among the s bands, which pull its lower mark down to −9.7 eV, and can pull its centre too, which comes out at −3.49 eV, so neither is given as a value.", "Part of Hf 5d lies far down, among the s bands, which pull its lower mark down to −8.5 eV, and can pull its centre too, which comes out at −3.42 eV, so neither is given as a value.", "Within 1.5 eV of the Fermi level the density of states, per eV and atom and averaged over about 0.1 eV, is highest (0.73) at the upper end of that range. Within 1.5 eV of the Fermi level it is lowest (0.080) at −1.00 eV."]}, "run_times": {"this_property": ["Our DFT code, r²SCAN single point with density of states (10 atoms, 8×8×8 k-mesh, 14×14×14 k-mesh for the density of states): 37 s on 16 vCPUs (AMD EPYC)."]}}